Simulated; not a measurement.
{"material": "amorphous SiO₂/largely crystalline HfO₂ with an oxide layer of 75% Mg and 25% Sc", "family": "dipole layers between amorphous silica and largely crystalline hafnia", "design": {"dopant": "Mg", "codopant": "Sc", "share": 25}, "added_cations_1e14_per_cm2": {"Mg": 5.44, "Sc": 1.81}, "method": "Learned potentials made this structure. NEP89 quenched the two films, and PET-MAD relaxed them, and then, with every mass set to 25 u, melted the middle of the stack at 5000 K, held it at 3200 K for 4.5 ps, cooled it to 1400 K in 9 ps and then to 100 K, and relaxed it. r²SCAN at 500 eV (PAW, Γ point, dipole correction) then relaxed it for up to 12 steps, towards 0.12 eV/Å. Atoms tagged 0 stayed where the potentials put them, and those tagged 2 moved as one body. The undoped stacks' and crystalline oxides' values were calculated beforehand in the DFT code, with the same PAW files. A threshold shift is the vacuum step of a blank, which is the same stack with a layer of HfO₂, less this stack's.", "check_against_measurements": "This method missed its check: for six elements, differences between mean shifts were 0.32 V off, where 0.25 was allowed and predicting no change gives 0.44. That supports a large change's direction, and not its size. The other quantities are unchecked. Measured with Sc alone, in other stacks: −0.05 V for a whole film of its oxide, with fixed charge taken out (Adachi et al., ECS Transactions 11(4), 157, 2007).", "limits": "There is no silicon channel, gate metal or fixed charge, and the layer was put at the interface by hand. The potentials have no explicit long-range electrostatics. PET-MAD's energies favour large dipoles more than r²SCAN's do, so it probably exaggerates differences between layers. The slab's free faces can set its gap. The melt's height is fixed by an assumed volume for each oxide, which the added thickness mostly repeats.", "note": "This is one small glass. Its step scatters from glass to glass by 0.6 to 1.2 V, depending on the layer, so only the mean of many is a prediction. A state's shares are as the DFT code divides it among the atoms, and another division would give other shares.", "zero_of_the_shifts": "The blank only adds HfO₂ to HfO₂, which should shift nothing, yet its vacuum step lies 0.26 ± 0.05 V from that of the stack with no layer, for an unknown cause. So the zero of these shifts is unsure by about that much, and those from the blank were mostly more negative than the measured ones.", "threshold_shift_of_all_cells_V": {"mean": -0.385, "standard_error": 0.079, "cells": 128, "mean_from_the_stack_with_no_layer": -0.121}, "r2SCAN": {"vacuum_step_hafnia_less_silica_eV": -1.991, "slab_gap_eV": 3.483, "highest_filled_state_shares": {"O": 0.94, "Si": 0.04, "Hf": 0.0, "Mg": 0.01, "Sc": 0.0}, "lowest_empty_state_shares": {"O": 0.42, "Si": 0.0, "Hf": 0.57, "Mg": 0.0, "Sc": 0.01}, "threshold_shift_V": 0.975, "largest_force_left_eV_per_angstrom": 0.075, "dopants": {"Mg": {"effective_coordination_number": 4.01, "oxygen_bond_angstrom": 2.005, "share_of_its_oxygens_on_Si": 0.65, "share_of_its_oxygens_on_Hf": 0.5}, "Sc": {"effective_coordination_number": 4.89, "oxygen_bond_angstrom": 2.087, "share_of_its_oxygens_on_Si": 0.36, "share_of_its_oxygens_on_Hf": 0.73}}, "Si_O_Si_bridges": 39, "oxygens_on_one_Si": 18, "O_O_bonds": 0}, "structure_from_the_learned_potentials": {"cell_angstrom": [10.5, 10.5, 28.0], "elements": "O Si O O O Si Si Si Si O O Si O O O O Si O O O O O O Si O Si O O O O O Si O O O O Si O O Si O O Si O Si Si O O O Si Si Si Si O Si Si O Si O O O Si Si O O O O O O O O O O Hf O O O Hf Hf Hf O O O Hf O O O O Hf Hf Hf Hf O Hf Hf O O O O O Hf Hf O O O Hf Hf Hf O O O O O O O Hf O O O O O O O Hf O O Hf Hf Hf O O Hf O O O O Hf O O O O O O Hf Mg O Mg O O O O Mg Mg O Mg Sc O Mg Sc O O", "tags": "10011101111111000001100011010111011110101011100001010001110100000111000122221112212121111111212211222121222122221112111221121212211122112211221211111111111111111", "positions_angstrom": [[3.286, 7.861, 11.538], [4.524, 10.298, 5.748], [1.972, 4.996, 6.294], [3.021, 0.158, 9.248], [2.759, 2.772, 10.506], [4.237, 1.708, 14.433], [3.104, 3.962, 6.865], [7.632, 9.177, 15.467], [4.862, 8.114, 11.11], [1.051, 9.056, 9.829], [6.27, 8.34, 15.206], [1.62, 0.093, 10.052], [3.707, 2.069, 12.958], [7.633, 2.41, 9.72], [4.598, 0.019, 7.386], [3.506, 0.895, 5.085], [0.924, 6.164, 6.76], [7.426, 4.479, 6.142], [9.435, 8.549, 8.458], [1.217, 2.56, 12.601], [5.532, 8.417, 12.549], [1.912, 10.171, 6.69], [0.801, 6.593, 8.329], [9.848, 1.529, 6.093], [7.859, 10.317, 14.275], [5.725, 5.39, 11.218], [3.828, 8.836, 5.524], [6.565, 0.642, 11.48], [4.62, 3.964, 6.198], [10.069, 4.615, 11.841], [1.796, 5.16, 10.494], [0.156, 7.819, 9.247], [3.237, 8.404, 8.043], [5.194, 0.426, 14.438], [5.79, 5.515, 12.804], [10.201, 6.919, 10.52], [2.451, 7.647, 12.912], [7.57, 10.186, 7.342], [0.401, 2.332, 17.622], [2.565, 8.672, 6.569], [8.991, 1.549, 11.81], [9.697, 3.078, 6.499], [0.726, 2.474, 14.199], [5.558, 6.815, 10.477], [0.542, 5.802, 11.338], [2.15, 1.126, 5.968], [9.974, 0.565, 7.406], [9.91, 5.659, 6.376], [6.497, 2.114, 6.729], [3.069, 4.287, 9.951], [7.138, 0.727, 6.158], [7.855, 1.114, 10.716], [8.919, 4.444, 6.848], [8.658, 4.427, 8.466], [4.135, 9.626, 8.671], [7.366, 3.938, 9.326], [5.06, 9.176, 9.897], [2.551, 1.898, 11.86], [6.092, 4.233, 8.344], [2.236, 0.342, 11.598], [2.488, 2.455, 6.864], [8.942, 10.105, 8.224], [6.124, 3.7, 6.8], [1.508, 7.546, 6.086], [8.492, 1.073, 5.313], [7.12, 4.743, 10.699], [8.52, 0.02, 9.718], [7.559, 5.179, 14.932], [3.309, 4.565, 8.33], [6.03, 0.002, 5.212], [0.724, 1.404, 5.236], [4.428, 4.568, 10.748], [3.788, 2.804, 21.097], [5.539, 3.921, 21.378], [0.292, 5.331, 20.896], [5.532, 5.292, 22.847], [1.827, 6.657, 18.922], [0.41, 5.102, 18.668], [8.899, 2.962, 17.671], [7.291, 1.338, 22.488], [7.289, 0.082, 20.906], [5.553, 9.738, 19.196], [2.038, 0.042, 22.86], [7.544, 9.874, 18.652], [7.286, 8.055, 21.088], [7.146, 7.93, 18.059], [1.419, 7.664, 16.201], [10.191, 5.852, 14.727], [0.703, 8.127, 18.098], [6.675, 6.194, 19.052], [2.36, 2.888, 17.012], [3.63, 5.282, 18.701], [3.777, 5.332, 20.896], [1.995, 9.886, 15.567], [9.042, 3.92, 21.381], [9.035, 5.295, 22.848], [0.681, 9.988, 17.095], [4.164, 3.816, 17.241], [9.044, 0.042, 22.858], [5.539, 0.043, 22.861], [5.536, 9.173, 21.388], [1.586, 5.879, 15.24], [3.786, 0.08, 20.904], [1.922, 9.377, 19.29], [0.291, 2.805, 21.099], [3.782, 6.583, 22.482], [2.039, 3.922, 21.384], [3.638, 10.222, 18.698], [0.29, 0.083, 20.9], [0.285, 8.057, 21.092], [5.542, 2.485, 22.907], [2.031, 7.735, 22.911], [9.889, 4.557, 16.898], [5.479, 4.514, 19.326], [9.402, 9.234, 19.191], [3.79, 1.336, 22.488], [7.273, 2.711, 16.564], [1.979, 5.05, 17.035], [5.241, 2.887, 14.907], [2.042, 2.485, 22.915], [5.537, 7.733, 22.91], [4.825, 6.909, 18.612], [8.751, 1.138, 18.569], [7.284, 6.586, 22.477], [1.625, 3.544, 15.041], [7.282, 5.331, 20.892], [5.975, 4.332, 16.116], [9.037, 9.173, 21.384], [0.291, 1.334, 22.488], [2.791, 1.387, 18.3], [5.048, 6.107, 15.942], [8.795, 6.187, 16.223], [7.293, 2.806, 21.094], [9.032, 7.735, 22.908], [9.174, 4.051, 19.315], [2.074, 3.956, 19.247], [2.035, 9.173, 21.385], [3.784, 8.056, 21.097], [0.592, 1.283, 9.874], [3.052, 1.378, 15.553], [2.035, 5.293, 22.858], [9.04, 2.486, 22.914], [9.776, 6.743, 18.098], [0.285, 6.587, 22.481], [9.044, 4.595, 13.601], [7.254, 10.245, 16.686], [6.209, 10.143, 13.001], [0.694, 0.858, 14.555], [2.121, 8.961, 13.796], [9.64, 2.806, 14.211], [7.348, 5.221, 17.491], [9.326, 0.877, 13.571], [6.648, 1.248, 15.503], [3.617, 9.368, 16.855], [10.376, 2.673, 11.037], [0.218, 0.6, 18.78], [8.854, 8.185, 15.723], [5.243, 7.948, 16.942], [5.325, 6.87, 14.088], [3.19, 6.651, 14.03], [1.176, 6.669, 12.604]]}, "structure_after_r2SCAN": {"cell_angstrom": [10.5, 10.5, 28.0], "elements": "O Si O O O Si Si Si Si O O Si O O O O Si O O O O O O Si O Si O O O O O Si O O O O Si O O Si O O Si O Si Si O O O Si Si Si Si O Si Si O Si O O O Si Si O O O O O O O O O O Hf O O O Hf Hf Hf O O O Hf O O O O Hf Hf Hf Hf O Hf Hf O O O O O Hf Hf O O O Hf Hf Hf O O O O O O O Hf O O O O O O O Hf O O Hf Hf Hf O O Hf O O O O Hf O O O O O O Hf Mg O Mg O O O O Mg Mg O Mg Sc O Mg Sc O O", "tags": "10011101111111000001100011010111011110101011100001010001110100000111000122221112212121111111212211222121222122221112111221121212211122112211221211111111111111111", "positions_angstrom": [[3.481, 7.855, 11.434], [4.524, 10.298, 5.748], [1.972, 4.996, 6.294], [3.062, 0.164, 9.269], [2.999, 2.773, 10.479], [4.571, 1.778, 14.354], [3.104, 3.962, 6.865], [8.031, 9.269, 15.361], [5.057, 8.154, 11.051], [1.051, 9.118, 9.804], [6.675, 8.423, 15.096], [1.646, 0.145, 10.037], [3.92, 2.003, 12.902], [7.632, 2.364, 9.618], [4.598, 0.019, 7.386], [3.506, 0.895, 5.085], [0.924, 6.164, 6.76], [7.426, 4.479, 6.142], [9.435, 8.549, 8.458], [1.431, 2.654, 12.554], [5.678, 8.481, 12.512], [1.912, 10.171, 6.69], [0.801, 6.593, 8.329], [9.848, 1.529, 6.093], [8.218, 10.384, 14.15], [5.84, 5.436, 11.214], [3.828, 8.836, 5.524], [6.712, 0.684, 11.499], [4.62, 3.964, 6.198], [10.187, 4.689, 11.868], [1.807, 5.091, 10.453], [0.178, 7.851, 9.235], [3.237, 8.404, 8.043], [5.545, 0.51, 14.416], [5.931, 5.542, 12.803], [10.29, 6.974, 10.547], [2.69, 7.676, 12.833], [7.57, 10.186, 7.342], [0.819, 2.486, 17.582], [2.565, 8.672, 6.569], [9.119, 1.701, 11.736], [9.697, 3.078, 6.499], [1.028, 2.546, 14.174], [5.848, 6.879, 10.481], [0.658, 5.857, 11.331], [2.15, 1.126, 5.968], [9.974, 0.565, 7.406], [9.91, 5.659, 6.376], [6.497, 2.114, 6.729], [3.151, 4.314, 9.944], [7.138, 0.727, 6.158], [7.966, 1.173, 10.691], [8.919, 4.444, 6.848], [8.658, 4.427, 8.466], [4.135, 9.626, 8.671], [7.372, 3.904, 9.301], [5.158, 9.201, 9.825], [2.73, 1.907, 11.823], [6.092, 4.233, 8.344], [2.263, 0.38, 11.588], [2.488, 2.455, 6.864], [8.942, 10.105, 8.224], [6.124, 3.7, 6.8], [1.508, 7.546, 6.086], [8.492, 1.073, 5.313], [7.157, 4.651, 10.705], [8.622, 0.031, 9.739], [7.87, 5.332, 14.857], [3.309, 4.565, 8.33], [6.03, 0.002, 5.212], [0.724, 1.404, 5.236], [4.443, 4.786, 10.757], [4.244, 2.922, 20.997], [5.994, 4.038, 21.278], [0.747, 5.448, 20.796], [5.987, 5.409, 22.747], [2.261, 6.747, 18.82], [0.836, 5.17, 18.555], [9.276, 3.079, 17.558], [7.746, 1.455, 22.388], [7.744, 0.198, 20.806], [6.007, 9.835, 19.077], [2.493, 0.159, 22.76], [7.991, 9.961, 18.53], [7.741, 8.172, 20.989], [7.614, 8.001, 17.917], [1.786, 7.744, 16.131], [10.51, 5.953, 14.673], [1.121, 8.215, 18.031], [7.112, 6.292, 18.957], [2.774, 2.967, 16.946], [4.058, 5.409, 18.592], [4.232, 5.449, 20.796], [2.362, 9.958, 15.483], [9.497, 4.037, 21.281], [9.49, 5.412, 22.748], [1.102, 10.095, 17.03], [4.579, 3.909, 17.161], [9.499, 0.159, 22.758], [5.994, 0.16, 22.761], [5.991, 9.29, 21.288], [1.905, 5.942, 15.176], [4.241, 0.198, 20.804], [2.367, 9.474, 19.194], [0.746, 2.922, 20.999], [4.237, 6.7, 22.382], [2.494, 4.039, 21.285], [4.076, 10.313, 18.597], [0.746, 0.2, 20.8], [0.74, 8.174, 20.992], [5.998, 2.602, 22.807], [2.486, 7.852, 22.811], [10.261, 4.663, 16.789], [5.916, 4.627, 19.231], [9.848, 9.334, 19.098], [4.245, 1.453, 22.388], [7.621, 2.81, 16.469], [2.374, 5.122, 16.952], [5.556, 3.002, 14.764], [2.497, 2.602, 22.815], [5.992, 7.85, 22.81], [5.276, 7.028, 18.543], [9.174, 1.231, 18.423], [7.739, 6.702, 22.377], [1.953, 3.615, 14.98], [7.737, 5.448, 20.792], [6.319, 4.416, 16.011], [9.492, 9.29, 21.284], [0.746, 1.451, 22.388], [3.232, 1.482, 18.232], [5.378, 6.215, 15.899], [9.14, 6.323, 16.161], [7.748, 2.923, 20.994], [9.487, 7.852, 22.808], [9.592, 4.14, 19.218], [2.531, 4.069, 19.166], [2.49, 9.29, 21.285], [4.239, 8.173, 20.998], [0.692, 1.39, 9.839], [3.419, 1.468, 15.511], [2.491, 5.41, 22.758], [9.495, 2.603, 22.814], [10.198, 6.819, 18.019], [0.74, 6.704, 22.381], [9.317, 4.645, 13.632], [7.659, 10.343, 16.575], [6.492, 10.132, 12.997], [1.058, 0.928, 14.498], [2.429, 9.006, 13.718], [9.933, 2.84, 14.23], [7.734, 5.289, 17.399], [9.667, 0.948, 13.421], [7.05, 1.344, 15.38], [4.017, 9.454, 16.763], [10.531, 2.817, 10.982], [0.65, 0.719, 18.689], [9.274, 8.31, 15.626], [5.646, 8.048, 16.852], [5.607, 6.963, 14.036], [3.451, 6.689, 13.943], [1.399, 6.719, 12.534]]}, "run_times": ["melt and quench of 2 cells with the learned potential PET-MAD, 64 runs (161 atoms): 1,972 to 5,791 s each on 4 vCPUs (AMD EPYC, Intel Xeon).", "r²SCAN relaxation, 128 runs (161 atoms): 85 to 767 s each on 16 vCPUs (AMD EPYC, Intel Xeon).", "HSE06 single point, 4 runs (161 atoms): 411 to 1,130 s each on 16 vCPUs (AMD EPYC, Intel Xeon)."]}